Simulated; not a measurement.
{"formula": "TbNi2B2C", "space_group": "I4/mmm", "property": "orbital make-up of the electronic states", "method": {"name": "r²SCAN, with Löwdin's projections of the states", "program": "our DFT code", "known_error": "In our tests on 61 crystals, our DFT code and VASP agreed within 0.05 eV on a centre and 1 point on a share nine times in ten, but another choice of orbitals often changes a share by 10 to 60% of itself, and typically moves a centre by 0.1 eV, or by 0.3 for an early metal's d and 0.7 for a metal's p."}, "notes": ["Our DFT code projects the states on free atoms' orbitals, made orthogonal by Löwdin's method, and our own script averages over energy, so counts and shares are approximate.", "A shell's centre is the mean energy of the middle 80% of its filled states, over all its element's atoms, and its marks are the means around their 10% and 90% points. Its count includes its share of the bonds, so a formally empty shell has one too.", "Energies are from the Fermi level, and states are counted down to −12 eV, or −17 for Tb 5d, B 2p and C 2p. A shell may have gaps between its marks, so its centre is a mean and needn't be a level. Weight in a distant band can pull a mark far out, and the centre too.", "Densities of states are of both spins, and are converged to about 5%, except beside narrow peaks and in dips. Those at the Fermi level are averaged over about 0.1 eV, so beside a steep edge they take in its tail.", "The rest of the states lies in shells that aren't named, such as most elements' outer s, or in no orbital, as between the atoms. Most metals' empty p shells aren't projected on, so their neighbours' counts and shares take in part of that weight.", "The d shell of Tb is wide enough to take in part of the neighbours' states, so its weight in the filled states and at the Fermi level can be too high.", "The remaining notes are on the crystal's structure and ground state.", "Tb is calculated as trivalent, with its 4f electrons held in the core, so their moment and levels are left out. Its PAW file is pslibrary's, regenerated with an added f projector that was set by agreement with VASP."], "values": {"filled_shells": {"Tb 5d": {"electrons_per_atom": 2.0, "centre_eV": -4.01, "lower_mark_eV": -11.3, "upper_mark_eV": -0.7}, "Ni 3d": {"electrons_per_atom": 8.8, "centre_eV": -2.58, "lower_mark_eV": -4.7, "upper_mark_eV": -1.4}, "B 2p": {"electrons_per_atom": 2.6, "centre_eV": -4.91, "lower_mark_eV": -8.9, "upper_mark_eV": -2.1}, "C 2p": {"electrons_per_atom": 3.3, "centre_eV": -5.03, "lower_mark_eV": -9.8, "upper_mark_eV": -1.5}}, "states_at_the_fermi_level_per_eV_per_atom": 0.51, "mean_states_per_eV_per_atom_in_ranges_from_the_fermi_level": {"−1.5 to 0 eV": 0.33, "−0.3 to 0 eV": 0.34, "0 to 0.3 eV": 0.5, "0 to 1.5 eV": 0.34}, "shares_at_the_fermi_level_percent": {"Ni 3d": 51, "Tb 5d": 18, "B 2p": 16, "C 2p": 3, "the rest": 12}, "states_at_the_fermi_level_per_eV_per_atom_of_its_element": {"Tb 5d": 0.54, "Ni 3d": 0.79, "B 2p": 0.24, "C 2p": 0.09}}, "structure": {"cell": {"a": 3.54, "c": 10.314}, "sites": [["Tb", "2a", 0, 0, 0], ["Ni", "4d", 0, 0.5, 0.25], ["B", "4e", 0, 0, 0.3554], ["C", "2b", 0, 0, 0.5]], "relaxed_in": "r²SCAN", "starting_structure": "a measured one from the Crystallography Open Database"}, "ground_state": {"method": "r²SCAN", "program": "our DFT code", "energy_above_hull_meV_per_atom": 0, "magnetic_order_without_4f_moments": "none"}, "notes_on_the_results": {"notes": ["Within 1.5 eV of the Fermi level the density of states, per eV and atom and averaged over about 0.1 eV, is highest (1.13) at the lower end of that range. Within 1.5 eV of the Fermi level it is lowest (0.16) at −0.40 eV."]}, "run_times": {"this_property": ["Our DFT code, r²SCAN single point with density of states (6 atoms, 11×11×11 k-mesh, 20×20×20 k-mesh for the density of states): 13 s on 16 vCPUs (AMD EPYC)."]}}